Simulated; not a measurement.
{"formula": "AlCrF5", "space_group": "Immm", "property": "orbital make-up of the electronic states", "method": {"name": "r²SCAN+U (U = 1 eV on Cr), with Löwdin's projections of the states", "program": "our DFT code", "known_error": "In our tests on eleven compounds of Cr to Ni, VASP's U, which acts on other orbitals than our DFT code's, gave the d states 1 to 9 points more of the valence edge, in one made the lowest empty state another band's, and moved the d states' centre up by up to 0.4 eV and the anion's p down by up to 0.6 in the five where those were compared, while another choice of orbitals often changes a share by 10 to 60% of itself."}, "notes": ["Our DFT code projects the states on free atoms' orbitals, made orthogonal by Löwdin's method, and our own script averages over energy, so counts and shares are approximate.", "A shell's centre is the mean energy of the middle 80% of its filled states, over all its element's atoms, and its marks are the means around their 10% and 90% points. Its count includes its share of the bonds, so a formally empty shell has one too.", "What a shell has below the lowest energy that is counted, as in the 2s bands of N, O and F, is left out, so its count can be short.", "Energies are from the valence-band top, and states are counted down to −12 eV. A shell may have gaps between its marks, so its centre is a mean and needn't be a level. Weight in a distant band can pull a mark far out, and the centre too.", "The U lowers the filled states of the shell that it acts on and raises the empty ones, so these figures depend on its size.", "The shares of the highest filled and the lowest empty state are means over any states that are degenerate with them. Those within 0.3 eV can differ, since a flatter band nearby can outweigh that state.", "The rest of the states lies in shells that aren't named, such as most elements' outer s, or in no orbital, as between the atoms. Most metals' empty p shells aren't projected on, so their neighbours' counts and shares take in part of that weight.", "The remaining notes are on the crystal's structure and ground state.", "In our tests on five chlorides and bromides, the gap in r²SCAN with a U was up to 1.5 eV too narrow. We have tested no fluoride, whose gap may be several eV too narrow.", "r²SCAN+U can choose the wrong magnetic order, or give one to a crystal that really has none."], "caution": "The crystal's structure or ground state is in some doubt; see the notes after the results.", "structure": {"cell": {"a": 3.611, "b": 6.213, "c": 7.468}, "sites": [["Al", "2a", 0, 0, 0], ["Cr", "2c", 0.5, 0.5, 0], ["F", "2b", 0, 0.5, 0.5], ["F", "4g", 0, 0.291, 0], ["F", "4i", 0, 0, 0.2393]], "relaxed_in": "r²SCAN+U (U = 1 eV on Cr)", "starting_structure": "a calculated one from the Materials Project"}, "values": {"filled_shells": {"Al 3p": {"electrons_per_atom": 0.5, "centre_eV": -8.06, "lower_mark_eV": -9.5, "upper_mark_eV": -6.2}, "Cr 3d": {"electrons_per_atom": 4.3, "centre_eV": -1.81, "lower_mark_eV": -6.6, "upper_mark_eV": -0.4}, "F 2p": {"electrons_per_atom": 5.7, "centre_eV": -6.62, "lower_mark_eV": -8.7, "upper_mark_eV": -5.2}}, "shares_within_0.3_eV_of_the_valence_band_top_percent": {"Cr 3d": 83, "F 2p": 15, "the rest": 2}, "shares_within_0.3_eV_of_the_conduction_band_bottom_percent": {"Cr 3d": 79, "F 2p": 7, "the rest": 13}, "shares_of_the_highest_filled_state_percent": {"Cr 3d": 81, "F 2p": 17, "the rest": 1}, "shares_of_the_lowest_empty_state_percent": {"Cr 3d": 81, "F 2p": 4, "the rest": 15}, "other_spins_edge_below_the_valence_band_top_eV": 4.69, "other_spins_edge_above_the_conduction_band_bottom_eV": 1.59, "top_and_bottom_have_opposite_spins": false}, "ground_state": {"method": "r²SCAN+U", "program": "our DFT code", "energy_above_hull_meV_per_atom": 29, "magnetic_order": "ferromagnetic", "kind_of_order_is_decided_in_this_method": false}, "notes_on_the_results": {"notes": ["The remaining notes are on the crystal's structure and ground state.", "The lowest calculated mixture of competing phases rests on the fitted energy of Cr, with which that metal's compounds are usually off by 0.1 eV for each of its atoms, and seldom by over 0.3. Alloys and other metal-rich compounds of Cr are left out in r²SCAN+U, and one of them might lower the mixture.", "The magnetic order is undecided, since the lowest states are too close to rank with confidence.", "The gap depends on the order: in r²SCAN+U and on the same k-points, another state, with opposed spins and no net moment, has a gap that is 0.17 eV wider.", "The electrons with a U may settle in several states, and this is the lowest that a search found in this cell."]}, "run_times": {"this_property": ["Our DFT code, r²SCAN+U single point with density of states (7 atoms, 8×8×8 k-mesh, 18×18×18 k-mesh for the density of states, spin-polarised): 24 s on 16 vCPUs (AMD EPYC)."]}}